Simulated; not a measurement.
{"formula": "C12H12N2O4", "space_group": "P-1", "property": "effective masses", "method": {"name": "r²SCAN+rVV10 without spin–orbit coupling or phonons, as the bare bands' conductivity masses, averaged over each edge's carriers at 300 K", "program": "The DFT code and BoltzTraP2 26.3.1"}, "notes": ["A carrier's mass is the harmonic mean over directions.", "The distance to the next band is the least at one k-point, among the states within 0.1 eV of the edge.", "A density-of-states mass gives the effective density of states at 300 K, and can lie under the conductivity mass where a band isn't parabolic.", "Values are capped at 50 mₑ. A heavier mass is only rough, and the interpolation's noise can make it far too light.", "Coordinates of k are in the reciprocal axes of the conventional cell.", "The remaining notes are on the crystal's structure and ground state.", "In a crystal of molecules, the gap in r²SCAN+rVV10 was typically 35 to 45% narrower than by G₀W₀ in our tests."], "caution": "Some of these results are doubtful; see the notes after them.", "values": {"electron_mass_mₑ": 6.0, "electron_masses_by_direction_mₑ": {"at 14° from [111]": 3.9, "at 11° from [1−10]": 6.5, "at 12° from [11−1]": 10}, "electron_density_of_states_mass_mₑ": 6.8, "effective_density_of_conduction_states_at_300_K_per_cm3": 4.4e+20, "conduction_bottom_at": "zone-boundary point k = (0, 0.5, 0)", "distance_to_the_next_conduction_band_eV": 0.06, "hole_mass_mₑ": 28, "hole_masses_by_direction_mₑ": {"at 12° from [1−10]": 15, "at 22° from [11−1]": 38, "at 20° from c": "over 50"}, "hole_density_of_states_mass_mₑ": 15, "effective_density_of_valence_states_at_300_K_per_cm3": 1.4e+21, "valence_top_at": "near k = (0.17, 0.2, 0.28)", "distance_to_the_next_valence_band_eV": 0.17}, "structure": {"cell": {"a": 6.908, "b": 8.915, "c": 9.662, "alpha": 74.6, "beta": 71.58, "gamma": 77.05}, "sites": [["C", "2i", 0.0491, 0.4341, 0.1867], ["C", "2i", 0.0704, 0.3123, 0.7063], ["C", "2i", 0.0696, 0.466, 0.7049], ["C", "2i", 0.2306, 0.0068, 0.1487], ["C", "2i", 0.247, 0.9742, 0.0128], ["C", "2i", 0.2794, 0.4094, 0.4922], ["C", "2i", 0.2867, 0.9322, 0.4022], ["C", "2i", 0.3147, 0.8948, 0.254], ["C", "2i", 0.3474, 0.8281, 0.9804], ["C", "2i", 0.3564, 0.7874, 0.8385], ["C", "2i", 0.4206, 0.7507, 0.2195], ["C", "2i", 0.4366, 0.7169, 0.0838], ["H", "2i", 0.0132, 0.775, 0.2112], ["H", "2i", 0.0545, 0.6137, 0.8498], ["H", "2i", 0.149, 0.3357, 0.2371], ["H", "2i", 0.1464, 0.5029, 0.0897], ["H", "2i", 0.1503, 0.1183, 0.1762], ["H", "2i", 0.1819, 0.0609, 0.931], ["H", "2i", 0.2261, 0.1782, 0.533], ["H", "2i", 0.2409, 0.637, 0.5363], ["H", "2i", 0.2908, 0.8674, 0.6498], ["H", "2i", 0.3876, 0.4164, 0.3826], ["H", "2i", 0.4918, 0.6652, 0.2992], ["H", "2i", 0.4853, 0.3964, 0.9412], ["O", "2i", 0.2485, 0.0733, 0.4109], ["O", "2i", 0.2803, 0.9043, 0.7453], ["O", "2i", 0.3031, 0.8159, 0.5107], ["O", "2i", 0.4236, 0.6544, 0.8145], ["N", "2i", 0.201, 0.2806, 0.5737], ["N", "2i", 0.2027, 0.5233, 0.5696]], "relaxed_in": "r²SCAN+rVV10", "starting_structure": "a measured one from the Crystallography Open Database"}, "ground_state": {"method": "r²SCAN+rVV10", "program": "dft", "energy_above_hull_meV_per_atom": 160, "magnetic_order": "none"}, "notes_on_the_results": {"notes": ["Holes, whose edge lies at a point near k = (0.17, 0.2, 0.28): 15.1 mₑ at 12° from [1−10], 37.7 at 22° from [11−1] and 68 at 20° from c, with a harmonic mean of 27.9. Their density-of-states mass, with all bands and valleys, is 14.9 mₑ. At the edge's own wavevector, the next band lies 0.25 eV lower. Among the states within 0.1 eV of the edge, that vertical distance falls to about 0.17 eV.", "HSE06 puts the conduction bottom near k = (−0.17, 0.4, 0.15), so the electrons' masses may differ from these.", "HSE06 puts the valence top near k = (−0.17, 0.4, 0.15), so the holes' masses may differ from these.", "The remaining notes are on the crystal's structure and ground state.", "Its volume ends 7% smaller than in the measured structure from which it began. The calculation leaves out thermal and zero-point expansion."], "on_the_method": {"known_error": "We have no test on crystals of molecules or on bands as narrow as its electrons' and holes', whose masses depend strongly on the functional, and whose real carriers often hop as small polarons."}}, "run_times": {"this_property": ["r²SCAN+rVV10 single point with band energies, 5 runs (60 atoms, 18 k-points): from 4 s (bands at 2 k-points) to 38 s (bands at 304 k-points) on 16 vCPUs (AMD EPYC), summing to 1.9 min.", "BoltzTraP2, band interpolation and Boltzmann transport (60 atoms, 7 bands, 326 irreducible k-points): 3 s on 4 vCPUs (AMD EPYC).", "Together these used 31 vCPU-minutes."]}}